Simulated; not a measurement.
{"material": "Ru(0001) on WO₂(100) (tugarinovite structure)", "family": "metal films on metallic oxides", "design": {"metal": "Ru(0001)", "substrate": "WO2(100)"}, "interface": "Ru(0001) on WO₂(100) (tugarinovite structure)", "metal_structure": "hcp", "model": "A clean film on a clean face, at 0 K. It is strained to a common cell with at least six of its atoms to a layer, and never to a smaller one or a multiple of that, even where the two lattices match, so it usually meets the face at many different sites. The work of adhesion is the work to part them, or twice the metal's surface energy if that is less. The contact angle follows from it by the Young–Dupré equation.", "method": "r²SCAN+rVV10 with PAW at 450 eV, in the DFT code. The learned potential PET-MAD searched for the face's reconstruction and the film's placing, and DFT relaxed the lowest that it found, with the ceramic's lower half held and the film's outer layers rigid. There is no dipole correction. Each material's crystal and surface energy, and an insulator's band edges, were calculated once beforehand, and aren't among this design's timed runs.", "check_against_measurements": {"summary": "No measurement of wetting was found for these crystals, so the values are unchecked. On insulating oxides and halides, the same method's changes were 0.73 J/m² off, against 0.84 for predicting none.", "properties": {}}, "known_limit": "There is no Hubbard U, and no spin unless the metal is a magnet, so the oxide's metal ions at the cut face may be poorly described.", "work_of_adhesion_J_per_m2": 2.37, "work_to_part_J_per_m2": 2.37, "work_to_part_before_sides_relax_J_per_m2": 3.22, "work_to_part_by_PET_MAD_J_per_m2": 1.78, "given_back_as_sides_relax_J_per_m2": {"film": 0.07, "ceramic": 0.78}, "contact_angle_degrees": 106, "metal_surface_energy_J_per_m2": 3.24, "ceramic_surface_energy_mean_of_both_faces_J_per_m2": 1.91, "first_layer_above_highest_ceramic_atom_angstrom": 1.95, "first_layer_to_nearest_ceramic_atom": {"Ru–O": {"least_angstrom": 2.05, "mean_angstrom": 2.59, "film_atoms": 13, "film_atoms_near_the_least": 6, "near_means_within_angstrom": 0.35}, "Ru–W": {"least_angstrom": 2.59, "mean_angstrom": 2.93, "film_atoms": 13, "film_atoms_near_the_least": 8, "near_means_within_angstrom": 0.35}}, "in_the_top_angstrom_of_a_cell_of_the_bare_face": "2 O and 2 W", "area_angstrom2": 83.2, "film_principal_strains": [0.0562, -0.0374], "angle_as_laid_between_film_shortest_in_plane_bond_and_face_shortest_repeat_degrees": 9.4, "k_mesh": [4, 3, 1], "crystals": ["WO₂ is indexed in P21/c, with a = 5.550 Å, b = 4.898 Å, c = 5.660 Å, β = 120.7°, as DFT relaxed it. It started from the Crystallography Open Database's entry 1548686, which PET-MAD relaxed first."], "structure_relaxed_by_PET_MAD": {"cell_angstrom": [[4.898, 5.66, 0.0], [-9.797, 5.66, 0.0], [0.0, 0.0, 27.663]], "elements": ["O", "O", "O", "O", "O", "O", "W", "W", "W", "W", "W", "W", "O", "O", "O", "O", "O", "O", "O", "O", "O", "O", "O", "O", "W", "W", "W", "W", "W", "W", "O", "O", "O", "O", "O", "O", "O", "O", "O", "O", "O", "O", "W", "W", "W", "W", "W", "W", "O", "O", "O", "O", "O", "O", "O", "O", "O", "O", "O", "O", "W", "W", "W", "W", "W", "W", "O", "O", "O", "O", "O", "O", "Ru", "Ru", "Ru", "Ru", "Ru", "Ru", "Ru", "Ru", "Ru", "Ru", "Ru", "Ru", "Ru", "Ru", "Ru", "Ru", "Ru", "Ru", "Ru", "Ru", "Ru", "Ru", "Ru", "Ru", "Ru", "Ru", "Ru", "Ru", "Ru", "Ru", "Ru", "Ru", "Ru", "Ru", "Ru", "Ru", "Ru", "Ru", "Ru", "Ru", "Ru", "Ru", "Ru", "Ru", "Ru", "Ru", "Ru", "Ru", "Ru", "Ru", "Ru", "Ru"], "positions_angstrom": [[-6.232, 4.989, 5.501], [3.564, 4.989, 5.501], [-1.334, 4.989, 5.501], [-1.116, 7.819, 5.5], [-6.015, 7.819, 5.5], [-1.116, 2.159, 5.5], [-0.146, 6.212, 6.256], [-5.044, 6.212, 6.256], [-0.146, 0.552, 6.256], [-2.304, 9.043, 6.255], [2.594, 3.383, 6.255], [-2.304, 3.383, 6.255], [-3.549, 7.511, 6.683], [1.35, 1.851, 6.683], [1.35, 7.511, 6.683], [-3.8, 10.34, 6.681], [1.099, 4.68, 6.681], [-3.8, 4.68, 6.681], [-6.266, 3.849, 7.868], [-6.266, 9.509, 7.868], [-1.368, 3.849, 7.868], [-1.082, 6.678, 7.869], [-5.981, 6.678, 7.869], [-1.082, 1.018, 7.869], [-2.514, 7.92, 8.403], [-7.413, 7.92, 8.403], [-2.514, 2.26, 8.403], [-4.834, 10.75, 8.404], [0.064, 5.09, 8.404], [-4.834, 5.09, 8.404], [-3.93, 9.081, 9.163], [0.968, 3.421, 9.163], [-3.93, 3.421, 9.163], [-3.418, 6.251, 9.163], [-8.316, 6.251, 9.163], [1.481, 6.251, 9.163], [-1.457, 7.957, 10.185], [-6.401, 7.923, 10.202], [-1.502, 2.247, 10.202], [-5.844, 5.113, 10.202], [3.915, 5.089, 10.191], [-0.949, 5.083, 10.194], [-4.891, 3.435, 11.012], [-4.936, 9.053, 11.008], [-0.053, 3.357, 11.03], [-2.377, 6.277, 10.99], [-7.328, 6.217, 11.024], [2.447, 6.214, 11.012], [-3.826, 7.481, 11.464], [1.021, 1.764, 11.487], [1.076, 7.501, 11.511], [-3.516, 10.287, 11.465], [1.344, 4.619, 11.532], [-3.457, 4.672, 11.505], [-1.303, 6.734, 12.578], [-6.305, 6.7, 12.623], [-1.409, 0.982, 12.605], [-5.952, 3.893, 12.58], [-5.984, 9.517, 12.602], [-1.051, 3.836, 12.652], [-7.37, 5.044, 13.274], [2.391, 5.017, 13.253], [-2.423, 5.148, 13.227], [-4.878, 7.907, 13.273], [0.006, 2.144, 13.312], [0.08, 7.969, 13.313], [-3.397, 9.051, 13.754], [1.458, 3.318, 13.769], [-3.43, 3.612, 13.83], [-3.877, 6.321, 13.764], [-8.946, 6.084, 13.76], [1.104, 6.406, 13.848], [-3.432, 13.934, 15.773], [-4.535, 11.29, 15.772], [-0.88, 14.189, 15.793], [-5.079, 15.97, 15.889], [-6.097, 13.389, 15.795], [-2.291, 16.418, 15.914], [-7.705, 15.376, 15.804], [-8.718, 12.817, 15.833], [-9.071, 17.709, 15.81], [-10.351, 14.998, 15.819], [-6.43, 18.17, 15.749], [-11.682, 17.274, 15.788], [-12.951, 14.634, 15.819], [-3.564, 15.349, 17.914], [-4.668, 12.784, 17.85], [-0.858, 15.828, 17.891], [-5.047, 17.588, 17.89], [-6.228, 14.899, 17.886], [-7.288, 12.351, 17.931], [-7.669, 17.109, 17.865], [-8.88, 14.448, 17.894], [-9.24, 19.249, 17.863], [-10.292, 16.711, 17.886], [-11.509, 14.04, 17.882], [-2.057, 13.19, 17.887], [-12.935, 16.279, 17.847], [-3.464, 13.788, 20.035], [-4.594, 11.175, 20.035], [-0.826, 14.223, 20.035], [-4.971, 15.965, 20.035], [-6.102, 13.352, 20.035], [-2.333, 16.4, 20.035], [-7.609, 15.529, 20.035], [-8.739, 12.917, 20.035], [-9.116, 17.706, 20.035], [-10.246, 15.094, 20.035], [-6.478, 18.142, 20.035], [-11.754, 17.271, 20.035], [-12.884, 14.658, 20.035], [-3.59, 15.384, 22.163], [-4.72, 12.772, 22.163], [-0.952, 15.819, 22.163], [-5.097, 17.561, 22.163], [-6.227, 14.949, 22.163], [-7.358, 12.336, 22.163], [-7.734, 17.126, 22.163], [-8.865, 14.513, 22.163], [-9.242, 19.302, 22.163], [-10.372, 16.69, 22.163], [-11.502, 14.078, 22.163], [-2.082, 13.207, 22.163], [-13.01, 16.255, 22.163]]}, "structure_relaxed_by_DFT": {"cell_angstrom": [[4.898, 5.66, 0.0], [-9.797, 5.66, 0.0], [0.0, 0.0, 27.663]], "elements": ["O", "O", "O", "O", "O", "O", "W", "W", "W", "W", "W", "W", "O", "O", "O", "O", "O", "O", "O", "O", "O", "O", "O", "O", "W", "W", "W", "W", "W", "W", "O", "O", "O", "O", "O", "O", "O", "O", "O", "O", "O", "O", "W", "W", "W", "W", "W", "W", "O", "O", "O", "O", "O", "O", "O", "O", "O", "O", "O", "O", "W", "W", "W", "W", "W", "W", "O", "O", "O", "O", "O", "O", "Ru", "Ru", "Ru", "Ru", "Ru", "Ru", "Ru", "Ru", "Ru", "Ru", "Ru", "Ru", "Ru", "Ru", "Ru", "Ru", "Ru", "Ru", "Ru", "Ru", "Ru", "Ru", "Ru", "Ru", "Ru", "Ru", "Ru", "Ru", "Ru", "Ru", "Ru", "Ru", "Ru", "Ru", "Ru", "Ru", "Ru", "Ru", "Ru", "Ru", "Ru", "Ru", "Ru", "Ru", "Ru", "Ru", "Ru", "Ru", "Ru", "Ru", "Ru", "Ru"], "positions_angstrom": [[-6.232, 4.989, 5.501], [3.564, 4.989, 5.501], [-1.334, 4.989, 5.501], [-1.116, 7.819, 5.5], [-6.015, 7.819, 5.5], [-1.116, 2.159, 5.5], [-0.146, 6.212, 6.256], [-5.044, 6.212, 6.256], [-0.146, 0.552, 6.256], [-2.304, 9.043, 6.255], [2.594, 3.383, 6.255], [-2.304, 3.383, 6.255], [-3.549, 7.511, 6.683], [1.35, 1.851, 6.683], [1.35, 7.511, 6.683], [-3.8, 10.34, 6.681], [1.099, 4.68, 6.681], [-3.8, 4.68, 6.681], [-6.266, 3.849, 7.868], [-6.266, 9.509, 7.868], [-1.368, 3.849, 7.868], [-1.082, 6.678, 7.869], [-5.981, 6.678, 7.869], [-1.082, 1.018, 7.869], [-2.514, 7.92, 8.403], [-7.413, 7.92, 8.403], [-2.514, 2.26, 8.403], [-4.834, 10.75, 8.404], [0.064, 5.09, 8.404], [-4.834, 5.09, 8.404], [-3.93, 9.081, 9.163], [0.968, 3.421, 9.163], [-3.93, 3.421, 9.163], [-3.418, 6.251, 9.163], [-8.316, 6.251, 9.163], [1.481, 6.251, 9.163], [-1.454, 7.972, 10.198], [-6.398, 7.954, 10.205], [-1.497, 2.281, 10.206], [-5.858, 5.13, 10.207], [3.91, 5.121, 10.195], [-0.96, 5.104, 10.199], [-4.897, 3.446, 11.008], [-4.926, 9.082, 10.986], [-0.058, 3.385, 11.007], [-2.388, 6.287, 10.987], [-7.324, 6.247, 11.007], [2.446, 6.233, 10.999], [-3.835, 7.495, 11.46], [1.014, 1.785, 11.475], [1.08, 7.515, 11.508], [-3.52, 10.316, 11.464], [1.342, 4.645, 11.519], [-3.476, 4.681, 11.502], [-1.327, 6.725, 12.591], [-6.311, 6.699, 12.636], [-1.423, 0.972, 12.614], [-5.952, 3.868, 12.606], [-5.976, 9.512, 12.6], [-1.054, 3.823, 12.657], [-7.368, 5.055, 13.262], [2.417, 4.998, 13.248], [-2.443, 5.14, 13.218], [-4.87, 7.914, 13.254], [-0.002, 2.156, 13.298], [0.056, 7.941, 13.312], [-3.377, 9.028, 13.733], [1.462, 3.285, 13.752], [-3.432, 3.565, 13.808], [-3.914, 6.285, 13.746], [-8.965, 6.063, 13.731], [1.06, 6.332, 13.822], [-3.414, 13.877, 15.752], [-4.528, 11.257, 15.746], [-0.854, 14.156, 15.765], [-5.025, 15.963, 15.808], [-6.074, 13.358, 15.762], [-2.271, 16.402, 15.83], [-7.664, 15.36, 15.74], [-8.713, 12.818, 15.788], [-9.056, 17.695, 15.783], [-10.309, 14.982, 15.761], [-6.409, 18.197, 15.707], [-11.69, 17.247, 15.756], [-12.929, 14.619, 15.786], [-3.541, 15.364, 17.861], [-4.676, 12.758, 17.828], [-0.876, 15.8, 17.843], [-5.06, 17.545, 17.816], [-6.189, 14.911, 17.813], [-7.286, 12.324, 17.882], [-7.666, 17.094, 17.823], [-8.845, 14.466, 17.848], [-9.213, 19.261, 17.832], [-10.306, 16.677, 17.835], [-11.465, 14.042, 17.819], [-2.03, 13.18, 17.857], [-12.928, 16.259, 17.815], [-3.448, 13.774, 19.939], [-4.578, 11.162, 19.939], [-0.81, 14.21, 19.939], [-4.955, 15.951, 19.939], [-6.086, 13.339, 19.939], [-2.318, 16.387, 19.939], [-7.593, 15.516, 19.939], [-8.723, 12.904, 19.939], [-9.1, 17.693, 19.939], [-10.23, 15.08, 19.939], [-6.462, 18.128, 19.939], [-11.738, 17.257, 19.939], [-12.868, 14.645, 19.939], [-3.574, 15.371, 22.067], [-4.704, 12.758, 22.067], [-0.936, 15.806, 22.067], [-5.081, 17.548, 22.067], [-6.211, 14.935, 22.067], [-7.342, 12.323, 22.067], [-7.718, 17.112, 22.067], [-8.849, 14.5, 22.067], [-9.226, 19.289, 22.067], [-10.356, 16.677, 22.067], [-11.486, 14.064, 22.067], [-2.066, 13.194, 22.067], [-12.994, 16.241, 22.067]]}, "run_times": ["search of a film's placings with PET-MAD (124 atoms): 141 s on 16 vCPUs (AMD EPYC).", "r²SCAN+rVV10 relaxation of a slab, 5 runs (52 to 124 atoms): 64 to 454 s each on 16 vCPUs (AMD EPYC)."]}